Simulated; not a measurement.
{"conductor": "OsSi (CsCl type)", "space_group": "Pm-3m (221)", "shape": "a free-standing wire along [100]", "atoms_in_the_bare_cut's_repeat": "Os3Si3", "nominal_diameter_nm_at_r²SCAN's_lattice": 0.57, "series": ["The wires of OsSi (CsCl type) along [100]"], "about": "The ballistic conductance counts the channels that are open along the current, with the atoms at rest. It's the most that this perfect periodic structure could pass, with ideal contacts, and isn't a resistivity: a real line conducts far less once it's longer than a mean free path, and roughness can scatter its surface's states most.", "method": "Plane-wave PAW DFT in VASP, in r²SCAN, PBEsol, RPBE and PBEsol+SOC, at 450 eV, with the datasets Si and Os, about 11 Å of vacuum and no dipole correction. The structure is r²SCAN's, and in PBEsol and RPBE it's scaled evenly to that method's own bulk volume, without being relaxed again. PBEsol+SOC adds spin–orbit coupling to PBEsol's converged potential from a run with no spin, without further self-consistency. The self-consistent run, which gives the work function, has a Gaussian smearing of 0.06 eV, and k-points that span 60 Å or more. In its fixed potential we took the bands and their slopes at 106 k-points in r²SCAN, on a mesh that is 7 times as fine near the Fermi level. Our own script then continued each level linearly across its cell of that mesh, found the chemical potential at 300 K, and averaged the number of open channels over the electrons' energies. The bulk's values are calculated likewise, along the same direction. The nominal diameter and cross-section are those of a cylinder that holds the conductor's atoms at the bulk's mean volume for an atom. The excess energy is at 0 K, over as much of the bulk crystal as its atoms make. 1 fΩ m² is 10⁻¹⁵ Ω m², and one quantum is 77.5 µS.", "structure_found_by": "Of the round cuts of about this diameter through the crystal, we took the one that breaks the fewest bonds for its girth and keeps near the formula, by a count of bonds and not by DFT. It keeps r²SCAN's bulk lattice along its axis, in the shortest repeat. PBEsol relaxed all its atoms, both as cut and from a shaken start with no symmetry. The shaken one ended no lower, to within 4 meV, so r²SCAN then relaxed the other. Longer repeats and other packings weren't searched, so it needn't be the lowest form, and a real wire might reconstruct or break up. r²SCAN's relaxation has 0.1 eV of smearing, and k-points that span 80 Å or more. With those it also tried a start with parallel moments and one with mixed signs. The cell is 0.011 eV lower with moments, so it was relaxed again with them, and the other methods start from those. Each method's final run also started from larger moments, whose state is taken, with no further relaxation, if it's over 3 meV lower. r²SCAN was also searched again with its final run's settings, from parallel and mixed moments, and the lowest settled state is taken if it's over 3 meV lower, in that method alone and with no further relaxation. Another magnetic order may be lower still.", "tests": "Our sums gave free electrons' exact conductance within 1% in one, two and three dimensions, but they can miscount at a node or a small gap, usually upwards, unless the mesh there is very fine. Several metals' bulk conductances are within about 1% of those that a second code, our DFT code, gave by another method, and CoSi's and CuAl2's within 3%. A finer mesh moved most tested bulks' by at most about 1%. In six wires, of Cu, Ru, Mo, NiAl, CoSi and NbAs, a cutoff of 600 eV, 5 Å more vacuum or denser k-points in the self-consistent run moved r²SCAN's conductance by at most 1.3%, its excess energy by 0.2% and its work function by 0.09 eV (2%). Two other settings matter more. ", "lab_check": "The conductance hasn't been checked against measurements. The work functions missed our check, on 24 clean faces of ten elements, in films of 1.5 nm or more, against Derry, Kern and Worth's recommended values (as arXiv:1902.07811 quotes them). On average r²SCAN's were 0.28 eV (5.9%) off, PBEsol's 0.20 eV (4.2%) and RPBE's 0.41 eV (8.7%), mostly too low, where our mark was 5%. Their changes between faces were 38 to 43% off, against a mark of 35%, though about 89% had the right sign.", "doubts": ["Some of these results are doubtful; see the notes after them."], "results": {"r²SCAN": {"ballistic_conductance_along": {"[100]": {"in_quanta_of_2e2_over_h": 3.09, "per_area_of_the_cross_section_per_fOhm_m2": 0.922, "the_bulk's_per_fOhm_m2": 0.434, "over_the_bulk's": 2.13, "quanta_with_the_chemical_potential_shifted_by_eV": {"-0.2": 2.85, "-0.1": 3.06, "+0.1": 3.77, "+0.2": 4.54}, "percent_in_the_up_spin": 53, "conductivity_over_the_bulk's_if_all_states_had_one_lifetime": 1.02}}, "density_of_states_at_the_chemical_potential_per_eV_and_atom_of_the_conductor": 0.512, "the_bulk's_density_of_states": 0.127, "work_function_eV": 4.4, "excess_energy_eV_per_atom": 1.512, "excess_energy_per_nominal_surface_J_m2": 2.74, "moments_in_the_atoms'_spheres_muB": {"least": -0.01, "most": 0.29, "sum": 0.38}}, "PBEsol": {"lengths_scaled_by": 0.9995, "ballistic_conductance_along": {"[100]": {"in_quanta_of_2e2_over_h": 3.24, "per_area_of_the_cross_section_per_fOhm_m2": 0.97, "the_bulk's_per_fOhm_m2": 0.445, "over_the_bulk's": 2.18, "quanta_with_the_chemical_potential_shifted_by_eV": {"-0.2": 2.34, "-0.1": 2.64, "+0.1": 4.95, "+0.2": 5.01}, "conductivity_over_the_bulk's_if_all_states_had_one_lifetime": 0.856}}, "density_of_states_at_the_chemical_potential_per_eV_and_atom_of_the_conductor": 0.799, "the_bulk's_density_of_states": 0.135, "work_function_eV": 4.52, "excess_energy_eV_per_atom": 1.624, "excess_energy_per_nominal_surface_J_m2": 2.95, "moments_in_the_atoms'_spheres_muB": "none"}, "RPBE": {"lengths_scaled_by": 1.0104, "ballistic_conductance_along": {"[100]": {"in_quanta_of_2e2_over_h": 3.21, "per_area_of_the_cross_section_per_fOhm_m2": 0.939, "the_bulk's_per_fOhm_m2": 0.456, "over_the_bulk's": 2.06, "quanta_with_the_chemical_potential_shifted_by_eV": {"-0.2": 2.6, "-0.1": 2.65, "+0.1": 4.82, "+0.2": 5.01}, "percent_in_the_up_spin": 64, "conductivity_over_the_bulk's_if_all_states_had_one_lifetime": 0.807}}, "density_of_states_at_the_chemical_potential_per_eV_and_atom_of_the_conductor": 0.897, "the_bulk's_density_of_states": 0.145, "work_function_eV": 4.34, "excess_energy_eV_per_atom": 1.315, "excess_energy_per_nominal_surface_J_m2": 2.33, "moments_in_the_atoms'_spheres_muB": {"least": -0.01, "most": 0.06, "sum": 0.12}}, "PBEsol+SOC": {"lengths_scaled_by": 0.9995, "ballistic_conductance_along": {"[100]": {"in_quanta_of_2e2_over_h": 2.9, "per_area_of_the_cross_section_per_fOhm_m2": 0.867, "the_bulk's_per_fOhm_m2": 0.355, "over_the_bulk's": 2.44, "quanta_with_the_chemical_potential_shifted_by_eV": {"-0.2": 2.13, "-0.1": 2.07, "+0.1": 4.1, "+0.2": 4.72}, "conductivity_over_the_bulk's_if_all_states_had_one_lifetime": 1.12}}, "density_of_states_at_the_chemical_potential_per_eV_and_atom_of_the_conductor": 0.68, "the_bulk's_density_of_states": 0.122}}, "agreement_on_the_conductance_per_area": {"[100]": {"range_across_methods_as_percent_of_their_mean": 11, "it_is": "above the bulk's in every method"}}, "inside_the_wire": {"about": "In r²SCAN. The shares of the conductance along [100] weigh each state by its projections on the atoms' spheres, which favour d orbitals.", "a_bond_joins_atoms_of_the_ideal_cut_within_A": 3.05, "percent_of_the_bulk's_bonds_lost": 43, "mean_change_in_a_bond's_length_percent": -3.3, "widest_distance_across_between_nuclei_A": 4.3, "percent_of_atoms_that_lost_a_bond": 100, "percent_of_the_conductance_on_those": 100}, "structure_in_r²SCAN": {"repeat_A": [[2.9396, 0.0, 0.0]], "currents'_directions": {"[100]": [1.0, 0.0, 0.0]}, "atoms_A": [["Os", 0.0, 3.109, 5.964], ["Si", 1.47, 4.662, 7.517], ["Si", 1.47, 1.882, 7.468], ["Os", 0.0, 3.223, 8.767], ["Si", 1.47, 4.613, 4.737], ["Os", 0.0, 5.912, 6.078]], "their_moments_muB": [0.26, -0.01, -0.01, 0.06, -0.01, 0.06]}, "notes_on_the_results": {"doubts": ["It has moments in r²SCAN, unlike the bulk in these runs. r²SCAN tends to overestimate a metal's moments, so they may be too large or spurious.", "The methods differ by over half on the largest moment, which is part of their spread.", "Its moments gain only 11 meV, on few k-points, and weren't checked on denser ones, which removed some such gains in other wires.", "PBEsol's state has some spin, which PBEsol+SOC leaves out, so their difference needn't have the size, or even the sign, of spin–orbit coupling's own effect.", "In PBEsol and RPBE the conductance changes by over half within 0.1 eV of the chemical potential, so a small error in the levels would move it much."]}, "run_times": ["r²SCAN relaxation of a bulk crystal, in VASP, 2 runs (2 atoms): 11 to 23 s each on 16 vCPUs (AMD EPYC, Intel Xeon).", "r²SCAN bands of a bulk crystal, in VASP (2 atoms): 184 s on 16 vCPUs (Intel Xeon).", "PBEsol relaxation of a bulk crystal, in VASP, 2 runs (2 atoms): 5 to 8 s each on 16 vCPUs (AMD EPYC).", "PBEsol bands of a bulk crystal, in VASP (2 atoms): 75 s on 16 vCPUs (AMD EPYC).", "RPBE relaxation of a bulk crystal, in VASP, 2 runs (2 atoms): 6 to 12 s each on 16 vCPUs (AMD EPYC).", "RPBE bands of a bulk crystal, in VASP (2 atoms): 102 s on 16 vCPUs (AMD EPYC).", "PBEsol bands with spin–orbit coupling of a bulk crystal, in VASP (2 atoms): 356 s on 16 vCPUs (AMD EPYC).", "PBEsol relaxation of a wire, in VASP, 2 runs (6 atoms): 45 to 61 s each on 16 vCPUs (AMD EPYC).", "r²SCAN relaxation of a wire, in VASP, 2 runs (6 atoms): 127 to 197 s each on 16 vCPUs (AMD EPYC, Intel Xeon).", "r²SCAN single point of a wire, in VASP, 5 runs (6 atoms): 173 to 260 s each on 16 vCPUs (AMD EPYC, Intel Xeon).", "r²SCAN bands of a wire, in VASP (6 atoms): 575 s on 16 vCPUs (Intel Xeon).", "r²SCAN single point of a bulk crystal, in VASP (2 atoms): 52 s on 16 vCPUs (AMD EPYC).", "PBEsol bands of a wire, in VASP (6 atoms): 305 s on 16 vCPUs (AMD EPYC).", "PBEsol single point of a wire, in VASP (6 atoms): 50 s on 16 vCPUs (AMD EPYC).", "PBEsol single point of a bulk crystal, in VASP (2 atoms): 23 s on 16 vCPUs (AMD EPYC).", "RPBE bands of a wire, in VASP (6 atoms): 254 s on 16 vCPUs (AMD EPYC).", "RPBE single point of a wire, in VASP (6 atoms): 65 s on 16 vCPUs (AMD EPYC).", "RPBE single point of a bulk crystal, in VASP (2 atoms): 30 s on 16 vCPUs (AMD EPYC).", "PBEsol bands with spin–orbit coupling of a wire, in VASP (6 atoms): 443 s on 16 vCPUs (Intel Xeon)."]}